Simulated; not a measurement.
{"step": "Al(CH3)2* → Al(CH3)* + CH3*", "face": "Ru(10-11)", "about": "Part of a network of reactions for the thermal atomic layer deposition of Ru on itself. The slab was cut from the crystal at rev-vdW-DF2's lattice (a = 2.711, c = 4.276 Å), and is 6.5 Å thick, with its lowest 50% of atoms held. In rev-vdW-DF2 its surface energy is 10% above that of the lowest face that was tried, (0001). In rev-vdW-DF2's tests of this slab with Cl, CO and an adatom, a finer k-mesh than the energies' moved an energy of adsorption by up to 0.02 eV (1.0%), a wider cell (where the site was the same) by 0.008 eV (0.4%), and more held layers by 0.09 eV (4.8%), where the percentages are of those energies' mean size.", "method": "Plane-wave PAW DFT in our DFT code. rev-vdW-DF2 made the structures and vibrations, from starts that learned potentials proposed, and r²SCAN+rVV10, optB88-vdW and RPBE are single points on those structures. optB88-vdW is close kin to rev-vdW-DF2, so their agreement shows little, and RPBE has no dispersion, so it binds large fragments too weakly. A star marks what is adsorbed. Each fragment is alone in its cell on a clean face, where a film that grows is crowded and rough. Energies are electronic, with no zero-point energy unless they say so. The slab is Ru56, with its lowest 28 atoms held, in a cell of 0.93 nm² by 25 Å, with a dipole correction. Its k-mesh is 2×2 shifted for structures and 3×3 for energies, which are extrapolated from a Gaussian smearing of 0.2 eV. Each energy had a search for lower electronic states. rev-vdW-DF2's also tested for a magnet, and the other methods have spin only where it found one. Wavenumbers are with the slab held still, so by the reduced mass the stretch of a bond to one of its atoms is too low, by up to about half where that atom is much the lighter. Reactants and products are each at their lowest found, and apart, from runs that aren't among those timed here. Atoms count as bonded within 1.22 times the sum of their covalent radii plus 0.1 Å, and hollows of different stacking aren't told apart.", "search": "The learned potential PET-MAD began 18 scans and 40 guesses with the bonds half made, and refined the lowest, which it also tried at 24 other places. Another learned potential climbed from 32 copies of the lowest tops. DFT tried 3 of the lowest paths, and a lower one may exist. Moves between sites and conformers are taken to be faster than the step. One calculator jumped between all these structures, which is the likely cause of any warning on its trajectory's energy.", "known_errors": ["Against 15 barriers of small molecules on Ru, Rh, Ir and NiAl, derived from measurements (three are those of functionals that match molecular beams, one of them RPBE), the mean absolute error was 0.41 eV (46% of the mean size) in rev-vdW-DF2, 0.50 (55%) in r²SCAN+rVV10, 0.35 (39%) in optB88-vdW and 0.16 (18%) in RPBE. On average rev-vdW-DF2 put the 7 from the gas 0.56 eV (77%) too low, the 5 splittings on the surface 0.29 eV (31%) too low and the 3 recombinations 0.28 eV (22%) too high. In rev-vdW-DF2, 29 differences between them of over 0.2 eV (0.87 on average) were 58% off, and 86% had the right sign. So rev-vdW-DF2 missed our pass mark (0.2 eV and 25%, with differences under 50% off and 85% right in sign). RPBE met it. Trends between faces are barely tested. No measured case had a halogen, a precursor or a large ligand, or was on Mo or a silicide.", "In all 26 whole reactions that were checked against tabulated enthalpies (of metal halides, carbonyls and RuO₄), all four methods put the way from the gaseous precursor to the film too far uphill, by a mean 1.6 to 1.9 eV a molecule (47% to 57% of the mean size). Their spread doesn't show this error, and how it's shared among the steps is unknown.", "A random 162 steps were searched again on PET-MAD alone, about three times as hard and from another seed. In rev-vdW-DF2 its top was over 0.1 eV lower (about 14% of a typical barrier) in 24, and that much higher in 11. Only 10 of the lower ones were converged saddles that lead to the products, and those were at most 0.5 eV lower.", "As a test of the program alone, VASP made r²SCAN+rVV10 single points on the same structures for 1099 steps of smaller fragments without spin. Its barriers differed from our DFT code's by a mean 0.004 eV (0.6% of their mean size), and by at most 0.03."], "outcome": "The top is a saddle that was converged on DFT's forces, with a negative curvature along its mode. DFT relaxations from its two sides gave the structures before and after it. Those could stop at 0.05 eV/Å, so either may be a shelf and no true minimum.", "top_above_the_reactants_eV": {"rev-vdW-DF2": 0.02, "r²SCAN+rVV10": 0.04, "optB88-vdW": 0.02, "RPBE": 0.03, "range": "0.02 eV, of values near zero (0.02 eV without RPBE)"}, "reaction_energy_eV": {"rev-vdW-DF2": -0.93, "r²SCAN+rVV10": -1.0, "optB88-vdW": -0.79, "RPBE": -0.74, "range": "0.26 eV, 30% of their mean size (0.21 eV without RPBE)", "signs": "agree"}, "rates": {"about": "By transition-state theory, at kT/h over the highest in free energy of the top and the two sides, with no tunnelling, diffusion or count of equivalent paths. Where two fragments meet, a constant is per site, and is to be multiplied by both coverages. The adsorbate's atoms vibrate harmonically on a rigid slab, with imaginary modes and those under 50 cm⁻¹ raised to that, which understates the entropy of what is loosely bound.", "°C": [200, 300, 400], "forward": {"rev-vdW-DF2_zero_point_change_to_the_top_eV": -0.01, "rev-vdW-DF2_prefactor_over_the_top_at_300_°C_per_s": "3.6e+12", "log10_rate_constant_per_s": {"rev-vdW-DF2": [12.4, 12.5, 12.5], "r²SCAN+rVV10": [12.2, 12.3, 12.3], "optB88-vdW": [12.4, 12.5, 12.5], "RPBE": [12.4, 12.4, 12.4], "range": [0.2, 0.2, 0.2], "range_without_RPBE": [0.2, 0.2, 0.2]}}, "backward": {"rev-vdW-DF2_zero_point_change_to_the_top_eV": 0.04, "rev-vdW-DF2_prefactor_over_the_top_at_300_°C_per_s": "1.5e+13", "log10_rate_constant_per_s": {"rev-vdW-DF2": [2.6, 4.5, 5.8], "r²SCAN+rVV10": [1.6, 3.7, 5.1], "optB88-vdW": [4.1, 5.7, 6.8], "RPBE": [4.5, 6.1, 7.1], "range": [2.9, 2.4, 2.0], "range_without_RPBE": [2.5, 2.0, 1.7]}}}, "in_rev-vdW-DF2": {"apart": {"Al(CH3)2*": "Al to 3 Ru; C to 1 Ru", "Al(CH3)*": "Al to 4 Ru", "CH3*": "C to 3 Ru"}, "along_the_path": {"before": {"eV_against_the_top_on_the_structures_mesh": -0.02, "parting_Al1–C6_Å": 2.23, "bonded": "Al to 3 Ru; C to 1 Ru"}, "top": {"eV_against_the_top_on_the_structures_mesh": 0.0, "parting_Al1–C6_Å": 2.49, "bonded": "Al to 3 Ru; C to 1 Ru"}, "after": {"eV_against_the_top_on_the_structures_mesh": -0.61, "parting_Al1–C6_Å": 4.69, "bonded": "Al to 4 Ru; C to 2 Ru; H to 1 Ru"}}, "at_the_top": {"bonds_to_the_slab_Å": {"Al1–Ru(s)": [2.55, 2.55, 2.55], "C6–Ru(s)": [2.2]}, "own_bonds_Å": {"Al1–C2": 1.96, "C2–H3": 1.1, "C2–H4": 1.1, "C2–H5": 1.1, "Al1–C6": 2.49, "C6–H7": 1.1, "C6–H8": 1.11, "C6–H9": 1.1}, "bader_charge_e": 0.82, "bader_charges_e": {"Al1": 1.88, "C2": -0.72, "H3": 0.01, "H4": 0.01, "H5": 0.01, "C6": -0.38, "H7": -0.0, "H8": 0.02, "H9": 0.0}, "work_function_eV": {"clean": 5.2, "with_it": 4.79}, "d_band_centre_of_the_bonded_atoms_when_clean_eV": -1.38, "largest_move_of_a_slab_atom_Å": 0.14, "wavenumbers_cm-1": "76i 69 73 78 96 124 151 164 253 400 560 624 642 660 671 1166 1171 1369 1372 1392 1400 2865 2925 2937 2975 3014 3020", "structure_Å": "Al1 0.00 0.00 1.82; C2 -0.52 0.01 3.71; H3 -1.61 0.05 3.80; H4 -0.09 0.88 4.23; H5 -0.17 -0.90 4.22; C6 2.45 -0.01 2.24; H7 2.18 -0.90 2.84; H8 3.56 -0.04 2.16; H9 2.22 0.90 2.81; Ru(s) -0.41 1.36 -0.30; Ru(s) -0.41 -1.37 -0.29; Ru(s) 1.90 -0.01 0.11"}}, "run_times": ["a search for a fragment's poses with the learned potential PET-MAD (65 atoms): 665 s on 16 vCPUs (Intel Xeon).", "a search for a step's saddles with the learned potential PET-MAD (65 atoms): 666 s on 16 vCPUs (AMD EPYC).", "rev-vdW-DF2 search for a saddle and its ends in our DFT code, with the learned potential PET-MAD choosing the steps, 2 runs (65 atoms): 147 to 1,176 s each on 16 vCPUs (AMD EPYC).", "rev-vdW-DF2 relaxation of a slab in our DFT code (56 atoms): 27 s on 16 vCPUs (AMD EPYC).", "rev-vdW-DF2 single point on a slab in our DFT code, with a search for lower electronic states, 3 runs (56 to 65 atoms): 19 to 386 s each on 16 vCPUs (AMD EPYC).", "r²SCAN+rVV10 single point on a slab in our DFT code, with a search for lower electronic states, 2 runs (56 to 65 atoms): 107 to 161 s each on 16 vCPUs (AMD EPYC).", "optB88-vdW single point on a slab in our DFT code, with a search for lower electronic states, 2 runs (56 to 65 atoms): 41 to 68 s each on 16 vCPUs (AMD EPYC, Intel Xeon).", "RPBE single point on a slab in our DFT code, with a search for lower electronic states, 2 runs (56 to 65 atoms): 29 s each on 16 vCPUs (AMD EPYC).", "searches for saddles and their ends with a learned potential, and not DFT (65 atoms): 27 s on one shared H100.", "rev-vdW-DF2 force constants of an adsorbate by finite differences in our DFT code, 2 runs (65 atoms): 571 to 651 s each on 16 vCPUs (Intel Xeon)."]}